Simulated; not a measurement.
{"formula": "GeS2", "space_group": "Fdd2", "property": "relaxed structure and formation energy", "method": {"name": "r²SCAN+rVV10", "program": "dft", "known_error": "On compounds with a large volume per atom in our tests, it missed measured formation enthalpies by 0.06 eV per atom and volumes by 1.7% on average. Its competing phases and elements may have used any of our builds. Put on one zero, their energies agreed within 0.13 meV per atom in nine of ten, but about one magnetic run in fifty ended in another state."}, "notes": ["The hull is built from a list of measured and predicted phases of these elements, in the same method. Most of those were relaxed by a learned potential and then loosely by DFT, which in a few left the potential's cell as it was.", "A label such as Ge1 counts that element's sites, in the structure's order.", "The formation energy is relative to diamond Ge and orthorhombic S₈.", "The gap in r²SCAN+rVV10 is typically 20 to 30% too narrow, by our tests."], "structure": {"cell": {"a": 11.762, "b": 22.525, "c": 6.885}, "sites": [["Ge", "8a", 0, 0, 0], ["Ge", "16b", 0.1243, 0.1124, 0.2664], ["S", "16b", 0.0497, 0.4258, 0.3032], ["S", "16b", 0.0595, 0.3716, 0.8174], ["S", "16b", 0.0907, 0.2712, 0.4115]], "relaxed_in": "r²SCAN+rVV10", "before_relaxation": {"source": "a calculated one from the Materials Project", "space_group": "P1", "cell": {"a": 6.951, "b": 6.951, "c": 11.996, "alpha": 99.93, "beta": 99.93, "gamma": 113.9}, "sites": [["Ge", "1a", 0, 0, 0], ["Ge", "1a", 0.0011, 0.2687, 0.7769], ["Ge", "1a", 0.0036, 0.2647, 0.2784], ["Ge", "1a", 0.4767, 0.2352, 0.2243], ["Ge", "1a", 0.7378, 0.2496, 0.496], ["Ge", "1a", 0.981, 0.738, 0.7179], ["S", "1a", 0.0426, 0.2224, 0.4601], ["S", "1a", 0.2103, 0.0882, 0.7345], ["S", "1a", 0.2127, 0.5939, 0.7596], ["S", "1a", 0.3387, 0.0203, 0.0399], ["S", "1a", 0.3463, 0.4714, 0.2606], ["S", "1a", 0.4456, 0.0307, 0.3529], ["S", "1a", 0.6797, 0.1046, 0.6484], ["S", "1a", 0.7553, 0.5923, 0.5367], ["S", "1a", 0.7709, 0.6981, 0.8494], ["S", "1a", 0.8287, 0.4631, 0.2409], ["S", "1a", 0.8418, 0.9243, 0.1456], ["S", "1a", 0.9782, 0.3032, 0.961]]}}, "values": {"formation_energy_eV_per_atom": -0.393, "energy_above_hull_meV_per_atom": 6, "cohesive_energy_eV_per_atom": 3.8, "band_gap_eV": 2.72, "gap_is_direct": false, "least_direct_gap_eV": 2.83, "density_g_per_cm3": 2.99, "volume_Å3_per_atom": 25.33, "magnetic_order": "none", "dimensions_of_bonding": 3, "is_polar": true, "nearest_neighbours_Å": {"Ge–S": 2.22}, "neighbours": {"Ge1": "4 S at 2.23 Å [GeS₄ tetrahedron, angles 104 to 120°]", "Ge2": "4 S (3 at 2.22 and 1 at 2.23 Å) [GeS₄ tetrahedron, angles 100 to 114°]", "S1": "2 Ge at 2.23 Å (101° apart)", "S2": "2 Ge at 2.22 Å (102° apart)", "S3": "2 Ge at 2.22 and 2.23 Å (102° apart)"}, "shortest_distances_of_other_pairs_Å": {"Ge–Ge": 3.44}, "lowest_mixture_of_other_formulas": [{"formula": "Ge2S5", "space_group": "P-1", "share_of_atoms": 0.778, "formation_energy_eV_per_atom": -0.282, "structure_is_from": "the Materials Project"}, {"formula": "GeS", "space_group": "Pnma", "share_of_atoms": 0.222, "formation_energy_eV_per_atom": -0.28, "structure_is_from": "the Materials Project"}], "energy_above_that_mixture_meV_per_atom": -111}, "measured": ["Measured on GeS2 (phase not stated): band gap 3.4 eV.", "Measured on GeS2 (phase not stated): cohesive energy 3.63 eV per atom (heats of formation).", "Measured: density 2.94 g/cm³ (orthorhombic, 287 K).", "Measured: density 2.94 g/cm³ (orthorhombic, single crystal).", "Measured on GeS2 (phase not stated): formation enthalpy -125.4 kJ/mol (298 K).", "Measured on GeS2 (phase not stated): formation enthalpy -125.4 kJ/mol, or -0.4332 eV/atom (298 K).", "Measured on GeS2 (amorphous): optical gap 3.07 eV (298 K, Tauc gap).", "Measured: volume 24.82 Å³/atom (diffraction)."], "notes_on_the_results": {"notes": ["DFT reaches this structure both by itself and after a learned potential has taken the relaxation's first steps. No distortion of lower symmetry was looked for, except any that an order of spins or orbitals brings, so the crystal may be unstable against one.", "The crystal's relaxation began in space group P1 with 18 atoms in the primitive cell, and ended within 0.03 Å of the higher symmetry of space group Fdd2.", "Through its 4 S, each Ge shares corners with 4 Ge (Ge–S–Ge 101 to 102°).", "The crystal lies 6 meV per atom above another structure of this formula, a measured one (COD 1528803) in space group I-42d. That structure has a formation energy of −0.399 eV per atom and 23.5 Å³ per atom, and is listed with 6 atoms in its primitive cell. On its own mesh of k-points, that structure's gap is 2.9 eV in r²SCAN+rVV10.", "No moments survive from a start with parallel spins.", "The band gap is indirect, from a point near k = (0.98, 0.94, 0.22) to a point near k = (0.04, 0.44, 0.17). The least direct gap lies at a point near k = (0, 0.4, 0.21). Here k is in the reciprocal axes of the conventional cell."]}, "run_times": {"relaxation_and_ground_state": ["The learned potential PET-MAD, first guess at the structure, which DFT may not use (18 atoms): 16 s on 4 vCPUs (Intel Xeon).", "r²SCAN+rVV10 single point, 2 runs (18 atoms, spin-polarised): 13 s (18 k-points) and 18 s (24 k-points) on 16 vCPUs (AMD EPYC).", "r²SCAN+rVV10 relaxation, 4 runs (18 atoms): from 10 s (18 k-points, 2 steps) to 34 s (24 k-points, 8 steps) on 16 vCPUs (AMD EPYC), summing to 87 s.", "r²SCAN+rVV10 single point with band energies, 3 runs (18 atoms, 24 k-points): from 20 s (bands at 46 k-points) to 27 s (bands at 106 k-points) on 16 vCPUs (AMD EPYC), summing to 68 s.", "Together these used 51 vCPU-minutes."]}}